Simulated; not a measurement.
{"formula": "C16H20N2O6", "space_group": "P-1", "property": "electric field gradients and quadrupole couplings", "method": {"name": "r²SCAN+rVV10", "program": "dft", "known_error": "In our tests on 74 crystals, 83 quadrupole couplings of various elements lay typically 10% from the measured ones, and within 25% four times in five, though small ones can be far off."}, "notes": ["The gradients are for atoms at rest. Vzz is the tensor's principal value of largest size. A coupling is the size of eQVzz/h, for the isotope's tabulated quadrupole moment Q (Stone, IAEA, INDC(NDS)-0833, 2021). A site's number counts its element's sites in the structure's order.", "Our tests had no ²H, and no ¹⁴N in a molecule. Where water or a CH₃, NH₃ or NH₄ group turns, a measured coupling is an average, and can be far smaller.", "The remaining notes are on the crystal's structure and ground state.", "In a crystal of molecules, the gap in r²SCAN+rVV10 was typically 35 to 45% narrower than by G₀W₀ in our tests."], "caution": "Some of these results are doubtful; see the notes after them.", "values": {"sites": {"C1": {"Vzz_1e21_V_per_m2": -3.06, "asymmetry": 0.21}, "C2": {"Vzz_1e21_V_per_m2": 2.87, "asymmetry": 0.13}, "C3": {"Vzz_1e21_V_per_m2": -3.0, "asymmetry": 0.19}, "C4": {"Vzz_1e21_V_per_m2": 3.16, "asymmetry": 0.2}, "C5": {"Vzz_1e21_V_per_m2": 3.36, "asymmetry": 0.11}, "C6": {"Vzz_1e21_V_per_m2": 3.91, "asymmetry": 0.85}, "C7": {"Vzz_1e21_V_per_m2": 0.86, "asymmetry": 0.25}, "C8": {"Vzz_1e21_V_per_m2": -1.12, "asymmetry": 0.72}, "H1": {"Vzz_1e21_V_per_m2": 2.82, "asymmetry": 0.1, "isotope": "2H", "quadrupole_coupling_size_MHz": 0.195, "highest_NQR_line_MHz": 0.151}, "H2": {"Vzz_1e21_V_per_m2": 2.8, "asymmetry": 0.07, "isotope": "2H", "quadrupole_coupling_size_MHz": 0.193, "highest_NQR_line_MHz": 0.148}, "H3": {"Vzz_1e21_V_per_m2": 2.9, "asymmetry": 0.03, "isotope": "2H", "quadrupole_coupling_size_MHz": 0.201, "highest_NQR_line_MHz": 0.152}, "H4": {"Vzz_1e21_V_per_m2": 2.72, "asymmetry": 0.09, "isotope": "2H", "quadrupole_coupling_size_MHz": 0.188, "highest_NQR_line_MHz": 0.145}, "H5": {"Vzz_1e21_V_per_m2": 2.74, "asymmetry": 0.06, "isotope": "2H", "quadrupole_coupling_size_MHz": 0.19, "highest_NQR_line_MHz": 0.145}, "H6": {"Vzz_1e21_V_per_m2": 2.84, "asymmetry": 0.04, "isotope": "2H", "quadrupole_coupling_size_MHz": 0.196, "highest_NQR_line_MHz": 0.149}, "H7": {"Vzz_1e21_V_per_m2": 2.02, "asymmetry": 0.11, "isotope": "2H", "quadrupole_coupling_size_MHz": 0.139, "highest_NQR_line_MHz": 0.108}, "H8": {"Vzz_1e21_V_per_m2": 2.72, "asymmetry": 0.05, "isotope": "2H", "quadrupole_coupling_size_MHz": 0.188, "highest_NQR_line_MHz": 0.143}, "H9": {"Vzz_1e21_V_per_m2": 2.67, "asymmetry": 0.02, "isotope": "2H", "quadrupole_coupling_size_MHz": 0.184, "highest_NQR_line_MHz": 0.139}, "H10": {"Vzz_1e21_V_per_m2": 2.61, "asymmetry": 0.04, "isotope": "2H", "quadrupole_coupling_size_MHz": 0.18, "highest_NQR_line_MHz": 0.137}, "O1": {"Vzz_1e21_V_per_m2": -14.5, "asymmetry": 0.08, "isotope": "17O", "quadrupole_coupling_size_MHz": 9.01, "highest_NQR_line_MHz": 2.7}, "O2": {"Vzz_1e21_V_per_m2": 26.5, "asymmetry": 0.36, "isotope": "17O", "quadrupole_coupling_size_MHz": 16.4, "highest_NQR_line_MHz": 4.8}, "O3": {"Vzz_1e21_V_per_m2": 12.3, "asymmetry": 0.15, "isotope": "17O", "quadrupole_coupling_size_MHz": 7.64, "highest_NQR_line_MHz": 2.28}, "N": {"Vzz_1e21_V_per_m2": 4.17, "asymmetry": 0.19, "Vzz_axis": "towards a neighbouring O", "isotope": "14N", "quadrupole_coupling_size_MHz": 2.06, "highest_NQR_line_MHz": 1.64}}}, "structure": {"cell": {"a": 7.05, "b": 6.965, "c": 9.106, "alpha": 72.63, "beta": 86.67, "gamma": 65.66}, "sites": [["C", "2i", 0.0186, 0.3545, 0.2642], ["C", "2i", 0.0394, 0.75, 0.427], ["C", "2i", 0.1517, 0.1453, 0.52], ["C", "2i", 0.174, 0.54, 0.6864], ["C", "2i", 0.2078, 0.5887, 0.5296], ["C", "2i", 0.2605, 0.9615, 0.0129], ["C", "2i", 0.2984, 0.7988, 0.9261], ["C", "2i", 0.4165, 0.4677, 0.4768], ["H", "2i", 0.0562, 0.3854, 0.1451], ["H", "2i", 0.0537, 0.7911, 0.3034], ["H", "2i", 0.1737, 0.8626, 0.8369], ["H", "2i", 0.2912, 0.0226, 0.5916], ["H", "2i", 0.2969, 0.4131, 0.772], ["H", "2i", 0.3084, 0.6415, 1.0041], ["H", "2i", 0.3546, 0.9816, 0.2045], ["H", "2i", 0.4054, 0.5029, 0.3516], ["H", "2i", 0.4468, 0.771, 0.8726], ["H", "2i", 0.4664, 0.2893, 0.5289], ["O", "2i", 0.1409, 0.1564, 0.9663], ["O", "2i", 0.3629, 0.1017, 0.3181], ["O", "2i", 0.3748, 0.8699, 0.1465], ["N", "2i", 0.1786, 0.1987, 0.367]], "relaxed_in": "r²SCAN+rVV10", "starting_structure": "a measured one from the Crystallography Open Database"}, "ground_state": {"method": "r²SCAN+rVV10", "program": "dft", "energy_above_hull_meV_per_atom": 234, "magnetic_order": "none"}, "notes_on_the_results": {"notes": ["By Löwdin's projections, N's p orbital along the axis of Vzz holds 1.03 electrons, and the two across it 1.27 each on average. These counts move charge from anions to cations, so they compare only between sites with like neighbours, and to about 0.03 electron. In our tests such counts followed large changes of a gradient, but not always those of about 10%.", "Where the asymmetry is near 1, Vzz's sign and axis say little."]}, "run_times": {"this_property": ["r²SCAN+rVV10 single point with electric field gradients (44 atoms, 120 k-points): 32 s on 16 vCPUs (Intel Xeon).", "r²SCAN+rVV10 single point (44 atoms, 120 k-points): 14 s on 16 vCPUs (AMD EPYC).", "Together these used 12 vCPU-minutes."]}}